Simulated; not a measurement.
{"formula": "Mg2SiO4", "space_group": "Pnma", "property": "relaxed structure and ground state", "method": {"name": "vdW-DF3-opt2", "program": "VASP 6.6.1", "in_general": "The crystal is relaxed with density functional theory in VASP, a plane-wave PAW code, using vdW-DF3-opt2, a nonlocal van der Waals functional, with spin. DFT starts from a learned potential's guess (PET-MAD or PET-OMat) where that lies near the starting structure, and from the starting structure too where the guess goes far. A few collinear magnetic orders are tried wherever a moment survives, and the relaxation keeps the starting symmetry unless such an order lowers it. All this is at 0 K, for perfectly ordered crystals, without zero-point energy, spin–orbit coupling or a Hubbard U. VASP gives the energies, forces and stresses, and our own optimiser moves the atoms and the cell, with the stress corrected for the finite cutoff."}, "values": {"volume_Å3_per_atom": 10.45, "density_g_per_cm3": 3.19, "formation_energy_eV_per_atom": -3.012, "band_gap_eV": 4.77, "least_direct_gap_eV": 4.77, "magnetic_order": "none"}, "structure": {"cell": {"a": 10.217, "b": 5.995, "c": 4.776}, "sites": [["Mg", "4a", 0, 0, 0], ["Mg", "4c", 0.2231, 0.25, 0.4912], ["Si", "4c", 0.4061, 0.25, 0.9267], ["O", "4c", 0.0539, 0.25, 0.7224], ["O", "4c", 0.4083, 0.25, 0.2675], ["O", "8d", 0.1633, 0.5319, 0.2758]], "relaxed_in": "vdW-DF3-opt2", "starting_structure": "a measured one from the Crystallography Open Database", "before_relaxation": {"space_group": "Pnma", "cell": {"a": 10.201, "b": 5.983, "c": 4.755}, "sites": [["Mg", "4a", 0, 0, 0], ["Mg", "4c", 0.2227, 0.25, 0.4915], ["Si", "4c", 0.406, 0.25, 0.9264], ["O", "4c", 0.0531, 0.25, 0.7211], ["O", "4c", 0.4084, 0.25, 0.2653], ["O", "8d", 0.1627, 0.5332, 0.2778]]}}, "measured": ["Measured at an unlisted temperature: a = 10.201 Å, b = 5.983 Å and c = 4.755 Å (Yamazaki and Toraya, Journal of Applied Crystallography, 1999; COD 9014297). The relaxed volume is 0.8% larger. In the measured cell, the relaxed fractional coordinates put every atom within 0.02 Å of its measured place."], "notes_on_the_results": {"notes": ["Relaxed Mg₂SiO₄: space group Pnma, 28 atoms in the primitive cell, 10.45 Å³ per atom, 3.19 g/cm³", "Neighbours: Mg1 has 6 O (2 at 2.08, 2 at 2.09 and 2 at 2.13 Å) [MgO₆ octahedron, angles 75 to 105°]. Mg2 has 6 O at 2.05 to 2.21 Å [MgO₆ octahedron, angles 72 to 109°]. Si has 4 O (1 at 1.63, 2 at 1.65 and 1 at 1.67 Å) [SiO₄ tetrahedron, angles 102 to 116°]. O1 has 1 Si at 1.67 Å and 3 Mg (1 at 2.05 and 2 at 2.08 Å). O2 has 1 Si at 1.63 Å and 3 Mg (2 at 2.09 and 1 at 2.17 Å). O3 has 1 Si at 1.65 Å and 3 Mg (1 at 2.07, 1 at 2.13 and 1 at 2.21 Å). The shortest Mg–Si distance is 2.71 Å, Mg–Mg 3.00 Å and Si–Si 3.63 Å.", "Formation energy: −3.012 eV per atom, from hcp Mg (space group P6_3/mmc), Si (space group Fd-3m) and O₂ molecules.", "Magnetism: no moments survive from a start with parallel spins.", "Band gap (vdW-DF3-opt2): 4.77 eV, direct, at Γ."]}, "run_times": {"this_calculation": ["VASP, vdW-DF3-opt2 single point, 2 runs (28 atoms): 81 s (16 k-points, spin-polarised, light settings) and 86 s (105 k-points) on 32 vCPUs (AMD EPYC).", "The learned potential PET-OMat, finite-difference Hessian to precondition DFT's relaxation (28 atoms): 10 s on 4 vCPUs (AMD EPYC).", "VASP, vdW-DF3-opt2 relaxation (28 atoms, 16 k-points, 3 steps): 2.1 min on 32 vCPUs (AMD EPYC).", "VASP, vdW-DF3-opt2 single point with band energies (28 atoms, 36 k-points, bands at 76 k-points): 2.6 min on 32 vCPUs (AMD EPYC).", "Together these used 4.0 vCPU-hours."]}}